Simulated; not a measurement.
{"formula": "BaSrAl", "space_group": "Cmcm", "property": "orbital make-up of the electronic states", "method": {"name": "r²SCAN, with Löwdin's projections of the states", "program": "our DFT code", "known_error": "In our tests on 61 crystals, our DFT code and VASP agreed within 0.05 eV on a centre and 1 point on a share nine times in ten, but another choice of orbitals often changes a share by 10 to 60% of itself, and typically moves a centre by 0.1 eV, or by 0.3 for an early metal's d and 0.7 for a metal's p."}, "notes": ["Our DFT code projects the states on free atoms' orbitals, made orthogonal by Löwdin's method, and our own script averages over energy, so counts and shares are approximate."], "caution": "The crystal's structure or ground state is in some doubt; see the notes after the results.", "structure": {"cell": {"a": 5.263, "b": 21.884, "c": 4.652}, "sites": [["Ba", "4c", 0, 0.0816, 0.25], ["Sr", "4c", 0, 0.3055, 0.25], ["Al", "4c", 0, 0.4697, 0.25]], "relaxed_in": "r²SCAN", "starting_structure": "a calculated one from the Alexandria database"}, "values": {"filled_shells": null, "shares_at_the_fermi_level_percent": null}, "ground_state": {"method": "r²SCAN", "program": "our DFT code", "energy_above_hull_meV_per_atom": 57, "magnetic_order": "ferromagnetic", "kind_of_order_is_decided_in_this_method": false}, "notes_on_the_results": {"notes": ["A run for this analysis departs from the ground state's: a moment differs by 0.16 μB. So one of the two isn't converged, or they are in different states. For that reason its figures, which follow, don't count as the crystal's values. Filled states per atom, of the shells that this analysis covers, with their centre, and in brackets their mean energies around the 10% and the 90% mark: Ba 5p, 6.0 electrons at −14.09 eV (−14.27 to −13.98); Al 3p, 2.9 electrons at −1.39 eV (−4.83 to −0.20). Energies are from the Fermi level, and states are counted down to −17 eV. A shell may have gaps between its marks, and a little weight in a distant band can pull either one far out.", "A run for this analysis departs from the ground state's: a moment differs by 0.16 μB. So one of the two isn't converged, or they are in different states. For that reason its figures, which follow, don't count as the crystal's values. States at the Fermi level, per eV and per atom of each element: Ba 5d 0.847, Sr 4d 0.908 and Al 3p 0.687. So the states there are 30% Ba 5d, 32% Sr 4d, 24% Al 3p and 14% in other orbitals. The d shells of Ba and Sr are wide enough to take in part of their neighbours' states, so their shares can be too high. All the states, of both spins, per eV and atom: 0.943 at the Fermi level. Below it they average 1.093 over 0.3 eV and 0.844 over 1.5 eV, and above it 1.353 and 1.142. Within 1.5 eV of the Fermi level, and averaged over about 0.1 eV, that density is highest (1.44) at +1.35 eV. It is lowest (0.67) at the lower end of that range.", "The remaining notes are on the crystal's structure and ground state.", "The magnetic order is undecided, since a rougher run with opposed spins, which are slight within the atomic spheres, ended near or below parallel spins and wasn't followed up. DFT often gives a metal weak moments that the real one lacks, so this one's may not be real."]}, "run_times": {"this_property": ["Our DFT code, r²SCAN single point with density of states, 4 runs (6 atoms, 2,366-point k-mesh for the density of states, spin-polarised): from 60 s (392 k-points) to 7.0 min (1,452 k-points) on 16 vCPUs, summing to 17 min.", "Of these, the runs added for the analysis of the shells (methods run: r²SCAN) used 1.8 vCPU-hours.", "Of these, the runs added for the analysis of the Fermi level (methods run: r²SCAN) used 2.8 vCPU-hours.", "A calculation may also rest on runs that weren't added for it."]}}